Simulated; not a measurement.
{"formula": "BaNiN", "space_group": "Pnma", "property": "surface energy and work function", "of": {"face": "(0 1 0)", "terminations": ["half a plane of Ni, with Ba at 1.01 Å beneath it as cut", "half a plane of Ni, with BaN at 1.20 Å beneath it as cut"]}, "method": {"name": "r²SCAN on a slab", "program": "dft"}, "notes": ["The cut leaves half of one plane on each side, and a face that ends in a whole plane can have very different values.", "The cut breaks 17.2 Ba–Ni (3.11 to 3.62 Å), 7.6 Ba–N (2.81 to 3.01 Å), 3.8 Ni–N (1.78 to 1.81 Å) and 1.9 Ni–Ni (2.41 Å) bonds per nm², for the two new faces together.", "The slab's two sides differ, so its energy and stress are their means, and any pair of numbers is in the order of the terminations.", "The slab is bare and stoichiometric. A learned potential (PET-OMat) chose its cut and starting positions, from which r²SCAN relaxed it, with its middle held.", "The remaining notes are on the crystal's structure and ground state.", "r²SCAN can give a metal moments that are too large, or that the real one lacks, and can choose the wrong order."], "caution": "Some of these results are doubtful; see the notes after them.", "structure": {"cell": {"a": 9.647, "b": 13.664, "c": 5.422}, "sites": [["Ba", "4c", 0.0053, 0.25, 0.0195], ["Ba", "8d", 0.1729, 0.0874, 0.4716], ["Ni", "4a", 0, 0, 0], ["Ni", "8d", 0.1444, 0.6624, 0.4387], ["N", "4c", 0.282, 0.25, 0.1512], ["N", "8d", 0.0721, 0.5769, 0.2252]], "relaxed_in": "r²SCAN", "starting_structure": "a measured one from the Crystallography Open Database", "slab": {"atoms": 72, "thickness_A": 27.3, "surface_cell": {"a": 5.42, "b": 9.65, "gamma": 90.0}}}, "values": {"mean_surface_energy_J_per_m2": null, "work_function_eV": null}, "ground_state": {"method": "r²SCAN", "program": "dft", "energy_above_hull_meV_per_atom": 0, "magnetic_order": "antiferromagnetic"}, "notes_on_the_results": {"notes": ["The slab, or the cell that it's set against, may not have kept the crystal's state of spins and orbitals. So its figures are unreliable, and none is given as a value.", "The remaining notes are on the crystal's structure and ground state.", "Without a U, r²SCAN may turn an insulating nitride with moments into a metal: in our tests HSE06 opened a gap of over 0.3 eV in 12 of 40 such metals."], "on_the_method": {"known_error": "None applies, since it gives no value."}}, "run_times": {"this_property": ["The learned potential PET-OMat, first guess at the structure, which DFT may not use (72 atoms): 17 s on 4 vCPUs (AMD EPYC).", "The learned potential PET-OMat, screening and relaxations of candidate slabs (at most 96 atoms, 1 face): 1.7 min on 16 vCPUs (Intel Xeon).", "r²SCAN relaxation in a fixed cell, 3 runs (72 atoms, 28 k-points, spin-polarised, cell with vacuum, 6 steps): 8.7 to 25 min each on 16 vCPUs, summing to 43 min.", "r²SCAN single point, 4 runs (72 atoms, spin-polarised): from 7.7 min (180 k-points) to 31 min (60 k-points, cell with vacuum) on 16 vCPUs, summing to 72 min.", "Together these used 31 vCPU-hours.", "These runs were for 3 cuts of its faces together."]}}